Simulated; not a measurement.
{"formula": "SnReO4Cl", "space_group": "Pmn2_1", "property": "relaxed structure and formation energy", "method": {"name": "r²SCAN+rVV10", "program": "our DFT code", "known_error": "On crystals of molecules or chains in our tests, it missed measured formation enthalpies by 0.07 eV per atom and volumes by 3% on average. Its competing phases and elements may have used any of our builds. Put on one zero, their energies agreed within 0.13 meV per atom in nine of ten, but about one magnetic run in fifty ended in another state."}, "notes": ["A learned potential took the relaxation's first steps, and DFT finished it. No distortion of lower symmetry was looked for, except any that an order of spins or orbitals brings, so the crystal may be unstable against one.", "The values with spin–orbit coupling rest on a further run, with no atom moved. All the others leave it out. In our tests on six compounds, our DFT code and VASP differed by 0.01 eV per atom on average in the coupling's effect on the formation energy.", "The hull is built from a list of measured and predicted phases of these elements, in the same method. Most of those were relaxed by a learned potential and then loosely by DFT, which in a few left the potential's cell as it was.", "In our tests the cohesive energies of 22 transition metals missed by 0.4 eV per atom on average, and a compound carries its elements' errors in proportion.", "A label such as O1 counts that element's sites, in the structure's order.", "Our list of phases has no other structure of this formula, so none was compared.", "The gap in r²SCAN+rVV10 is typically 20 to 30% too narrow, by our tests."], "structure": {"cell": {"a": 5.675, "b": 9.383, "c": 4.524}, "sites": [["Sn", "2a", 0, 0.1755, 0], ["Re", "2a", 0, 0.6343, 0.0558], ["O", "2a", 0, 0.4599, 0.1705], ["O", "2a", 0, 0.6312, 0.6783], ["O", "4b", 0.2555, 0.7229, 0.1685], ["Cl", "2a", 0, 0.9629, 0.6349]], "relaxed_in": "r²SCAN+rVV10", "before_relaxation": {"source": "a calculated one, made by putting other elements into a structure from the Materials Project or the Crystallography Open Database and relaxing it with the learned potential PET-OMat", "space_group": "Pmn2_1", "cell": {"a": 5.949, "b": 9.831, "c": 4.828}, "sites": [["Sn", "2a", 0, 0.1722, 0], ["Re", "2a", 0, 0.6408, 0.102], ["O", "2a", 0, 0.4719, 0.2078], ["O", "2a", 0, 0.6414, 0.7437], ["O", "4b", 0.2471, 0.7252, 0.2156], ["Cl", "2a", 0, 0.9757, 0.6531]]}}, "values": {"formation_energy_eV_per_atom": -1.612, "energy_above_hull_meV_per_atom": 97, "cohesive_energy_eV_per_atom": 5.07, "band_gap_eV": 2.95, "gap_is_direct": true, "least_direct_gap_eV": 2.95, "density_g_per_cm3": 5.57, "volume_Å3_per_atom": 17.21, "magnetic_order": "none", "formation_energy_with_spin_orbit_eV_per_atom": -1.597, "band_gap_with_spin_orbit_eV": 2.88, "least_direct_gap_with_spin_orbit_eV": 2.88, "dimensions_of_bonding": 1, "is_polar": true, "nearest_neighbours_Å": {"Re–O": 1.71, "Sn–O": 2.25, "Sn–Cl": 2.59}, "neighbours": {"Sn": "3 O (2 at 2.25 and 1 at 2.78 Å, the nearest two 76° apart) and 3 Cl (1 at 2.59 and 2 at 3.18 Å) [1 more Cl at 3.50 Å]", "Re": "4 O (1 at 1.71, 1 at 1.72 and 2 at 1.75 Å) [ReO₄ tetrahedron]", "O1": "1 Re at 1.72 Å and 1 Sn at 2.78 Å (Re–O–Sn 146°)", "O2": "1 Re at 1.71 Å", "O3": "1 Re at 1.75 Å and 1 Sn at 2.25 Å (Re–O–Sn 155°)", "Cl": "3 Sn (1 at 2.59 and 2 at 3.18 Å)"}, "shortest_distances_of_other_pairs_Å": {"Sn–Re": 3.91}, "lowest_mixture_of_other_formulas": [{"formula": "SnO2", "space_group": "P4_2/mnm", "share_of_atoms": 0.321, "formation_energy_eV_per_atom": -1.953, "structure_is_from": "the Materials Project"}, {"formula": "ReO3", "space_group": "Im-3", "share_of_atoms": 0.286, "formation_energy_eV_per_atom": -1.776, "structure_is_from": "the Materials Project"}, {"formula": "ReO2", "space_group": "Pbcn", "share_of_atoms": 0.214, "formation_energy_eV_per_atom": -1.69, "structure_is_from": "the Materials Project"}, {"formula": "SnCl4", "space_group": "P2_1/c", "share_of_atoms": 0.179, "formation_energy_eV_per_atom": -1.183, "structure_is_from": "the Materials Project"}], "energy_above_that_mixture_meV_per_atom": 97}, "notes_on_the_results": {"notes": ["Through its 3 O and 3 Cl, Sn shares corners with 6 Sn (Sn–Cl–Sn 116 to 126°) and 3 Re. Through its 4 O, Re shares corners with 3 Sn.", "The strongest bonds, judged by their lengths, form chains, and the shortest contact between those is Sn–O at 2.78 Å.", "The formation energy is relative to grey Sn, hcp Re, O₂ molecules and Cl₂ molecules.", "No moments survive from a start with parallel spins.", "The band gap is direct, at the zone-boundary point k = (0.5, 0, 0.5). Here k is in the reciprocal axes of the conventional cell."]}, "run_times": {"relaxation_and_ground_state": ["The learned potential PET-MAD, first guess at the structure, which DFT may not use (14 atoms): 16 s on 4 vCPUs (AMD EPYC).", "Our DFT code, r²SCAN+rVV10 single point, 2 runs (14 atoms, 36 k-points): 14 s and 24 s (spin-polarised) on 4 vCPUs (Intel Xeon).", "Our DFT code, r²SCAN+rVV10 relaxation (14 atoms, 36 k-points, 10 steps): 28 s on 4 vCPUs (Intel Xeon).", "Our DFT code, r²SCAN+rVV10 relaxation (14 atoms, 150 k-points, 2 steps): 10 s on 16 vCPUs (Intel Xeon).", "Our DFT code, r²SCAN+rVV10 single point with band energies (14 atoms, 48 k-points, bands at 72 k-points): 6 s on 16 vCPUs (AMD EPYC).", "Our DFT code, r²SCAN+rVV10 single point with band energies, 2 runs (14 atoms, 48 k-points): 20 s (bands at 13 k-points) and 24 s (bands at 24 k-points) on 4 vCPUs (Intel Xeon).", "Our DFT code, r²SCAN+rVV10+SOC single point with band energies (14 atoms, 36 k-points, bands at 12 k-points): 20 s on 16 vCPUs (Intel Xeon).", "Together these used 18 vCPU-minutes."]}}